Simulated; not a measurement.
{"formula": "Mn(VO)2(PO4)2", "space_group": "P2_1/c", "property": "Bader charges", "method": {"name": "r²SCAN+U (U = 1.7 eV on Mn and 1 eV on V), with Bader's analysis of the density", "program": "our DFT code", "known_error": "In our tests on over 100 crystals, our DFT code's and VASP's mean charges of an element differed by 0.01 e in the median, and by about 0.3 e at most, in perchlorates, where our DFT code's match a calculation with all the electrons."}, "notes": ["Sites are numbered by element in the order of the structure's list, and are given only where an element's atoms differ by 0.05 e or more.", "A Bader charge is not an oxidation state: in a salt it's usually smaller, and in an alloy it also counts how the atoms share the space.", "Our own script averages the atoms' charges, and gives any maximum of the density on a bond between two like atoms of a non-metal or metalloid to those atoms.", "The remaining notes are on the crystal's structure and ground state.", "In our tests on oxides, the gap in r²SCAN with a U missed measured ones by 0.5 eV on average, and was about as often too wide as too narrow.", "r²SCAN+U can choose the wrong magnetic order, or give one to a crystal that really has none."], "values": {"mean_charges_e": {"Mn": 1.64, "V": 2.23, "P": 3.9, "O": -1.39}, "charges_of_unlike_sites_e": {"O1": -1.51, "O2": -1.51, "O3": -1.01, "O4": -1.47, "O5": -1.45}, "mean_basin_volumes_Å3": {"Mn": 9.8, "V": 7.2, "P": 2.8, "O": 14.5}}, "structure": {"cell": {"a": 6.334, "b": 7.453, "c": 7.42, "beta": 90.17}, "sites": [["Mn", "2a", 0, 0, 0], ["V", "4e", 0.2612, 0.2166, 0.3273], ["P", "4e", 0.2502, 0.6154, 0.1236], ["O", "4e", 0.0556, 0.7411, 0.1235], ["O", "4e", 0.2286, 0.0132, 0.7865], ["O", "4e", 0.2382, 0.1637, 0.1108], ["O", "4e", 0.2596, 0.5087, 0.9488], ["O", "4e", 0.4414, 0.7387, 0.1433]], "relaxed_in": "r²SCAN+U (U = 1.7 eV on Mn and 1 eV on V)", "starting_structure": "a guess, made by putting other elements into another crystal's structure, and relaxing or resizing it with learned potentials"}, "ground_state": {"method": "r²SCAN+U", "program": "our DFT code", "energy_above_hull_meV_per_atom": 0, "magnetic_order": "antiferromagnetic"}, "run_times": {"this_property": ["Our DFT code, r²SCAN+U single point with Bader charges (60 atoms, 64 k-points, spin-polarised): 5.4 min on 16 vCPUs (AMD EPYC)."]}}